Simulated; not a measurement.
{"formula": "MgCd3Te4", "space_group": "P-43m", "property": "barrier to an ion's migration", "of": {"ion": "Mg", "charge": 2, "mechanism": "interstitial", "path": "the easiest"}, "method": {"name": "r²SCAN+rVV10 in a supercell, on paths from nudged elastic bands in the learned potential PET-MAD", "program": "The DFT code, with UPET 0.3.1 and ASE 3.30 for the paths", "known_error": "For insulators' own interstitials we have compared only four barriers with measurements, and plain r²SCAN was 0.2 to 0.4 eV too low for F in three fluorites, and 0.06 for Ag in AgBr."}, "notes": ["The barrier is the least energy, above the lowest form of one isolated interstitial, at which the hops that were found join into an endless path. The energy to make the interstitial, its binding to other defects, and zero-point motion are left out.", "The supercell has 64 atoms and repeats every 13.0 Å, with the crystal's lattice held. The interstitial is made by adding Mg²⁺, against a uniform background charge, so no polaron goes with it.", "The potential's own values, the hops' lengths, the neighbours at the saddle and the size corrections come from structures that the learned potential PET-MAD relaxed and DFT didn't. The potential was trained on r²SCAN, and has no notion of charge.", "Each energy has its own size correction, for the strain between the defect and its periodic copies, which the potential finds in a cell of 256 atoms.", "DFT starts each form from the potential's structure, and can relax it into another, so two forms with one energy in DFT may have become the same.", "The search follows a limited number of forms and hops, and can miss a lower path.", "Fixed settings of the search for hops, unless a run says otherwise: BFGS relaxes the defect's forms to 0.015 eV/Å or for 150 steps, whichever comes first. A band starts with 5 to 9 images between its ends, and has springs of 1 eV/Å² and the improved tangent. FIRE moves it to 0.3 eV/Å or for 25 steps, and then, with its top image climbing and looser limits for the others, to 0.04 eV/Å or for 80 steps. A band that passes a resting place is split there. A top image that hasn't settled is then moved on its own, by BFGS. A hop is given up if its ends relax to other places, if over 0.12 eV/Å is left on its top image, or if an atom jumps over 2.2 Å between images. In a larger cell BFGS relaxes each form and saddle to 0.01 eV/Å or for 110 steps, with a saddle kept from moving along its band. Any band still running 120 minutes into the search is stopped, and so is any relaxation at 180 minutes.", "Fixed settings of DFT's correction of a hop: it takes up to 10 quasi-Newton steps, which start from the potential's force constants and move no atom over 0.2 Å. They end once the next is predicted to change the energy by under 0.02 eV, or 0.06 after the last that is allowed, and that change is added. A saddle whose first forces reach 0.15 eV/Å (rms) is also tested by a step off it, if any step is left.", "The values leave out spin–orbit coupling.", "The remaining notes are on the crystal's structure and ground state.", "The gap in r²SCAN+rVV10 is typically 20 to 30% too narrow, by our tests.", "With spin–orbit coupling a gap in r²SCAN+rVV10 is usually too narrow, so it needn't be nearer the real one than the gap without."], "caution": "Some of these results are doubtful; see the notes after them.", "values": {"barrier_eV": 0.65, "path_crosses_the_crystal": "in all three directions", "hops_calculated_in_DFT": [{"between": "form A and form C", "length_Å": 2.82, "direction": "along ⟨111⟩", "saddle_above_the_lowest_form_eV": 0.65}], "energy_above_the_lowest_form_eV": {"form B": 0.0, "form A": 0.0}, "neighbours_of_the_moving_ion": {"at_the_limiting_saddle": "3 Te at 2.73 Å and 2 Cd at 3.01 Å", "nearest_other_atom_there": "Mg at 3.07 Å", "nearest_Te_there_had_they_not_moved": "2.67 to 2.74 Å"}, "size_correction_in_the_barrier_eV": 0.02, "by_the_learned_potential_alone": {"barrier_eV": 0.74, "energies_along_the_limiting_hop_without_size_correction_eV": [0.0, 0.16, 0.55, 0.74, 0.68, 0.55, 0.48], "limiting_hop_bows_by_Å": 0.0}}, "structure": {"cell": {"a": 6.496}, "sites": [["Mg", "1a", 0, 0, 0], ["Cd", "3c", 0, 0.5, 0.5], ["Te", "4e", 0.2472, 0.2472, 0.2472]], "relaxed_in": "r²SCAN+rVV10", "starting_structure": "an ordered model of a disordered alloy, made by putting other elements into a structure from the Materials Project or the Crystallography Open Database and relaxing it with the learned potential PET-OMat"}, "ground_state": {"method": "r²SCAN+rVV10", "program": "dft", "energy_above_hull_meV_per_atom": 2, "magnetic_order": "none"}, "notes_on_the_results": {"notes": ["As the potential relaxes it, without DFT, the interstitial can rest in several forms. Form A is at (0.00, 0.00, 0.50), with 4 Te at 2.79 Å and 4 Cd at 3.41 Å. Form B, which is 0.08 eV higher, is at (0.50, 0.50, 0.50), with 4 Te at 2.79 Å and 6 Cd at 3.44 to 3.48 Å. Form C, which is 0.48 eV higher, is at (0.26, 0.26, 0.74), with 6 Te at 3.09 to 3.15 Å and 3 Cd at 3.12 Å.", "For the lowest interstitial, the limiting saddle and the other form, DFT's energy is that of a structure which the potential relaxed and DFT didn't, since DFT's forces on it were already small.", "On the potential's interstitial and saddle, r²SCAN+rVV10 found forces of 0.04 eV/Å (rms), so small that the energy to be gained by relaxing was only estimated.", "In the supercell the potential has 0.74 eV for the saddle that limits its own easiest path, and on the same structures, with no atom moved, a second potential, PET-OMat, has 0.62 eV."]}, "run_times": {"this_property": ["The learned potential PET-MAD, relaxations and nudged elastic bands for an interstitial's hops (65 atoms, at least 3 paths, minima and saddles relaxed again with 257 atoms): 2.2 min on 16 vCPUs (AMD EPYC).", "The learned potential PET-MAD, finite-difference Hessian to precondition DFT's steps, 3 runs (65 atoms): 44 to 45 s each on 4 vCPUs (AMD EPYC), summing to 2.2 min.", "r²SCAN+rVV10 single point, 3 runs (65 atoms, 1 k-point, charged cell): 22 to 23 s each on 16 vCPUs (AMD EPYC), summing to 68 s.", "Together these used 63 vCPU-minutes."]}}